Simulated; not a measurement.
{"formula": "Ba3Ga2Ge4O14", "space_group": "P321", "property": "Seebeck coefficient against doping and temperature", "of": {"carriers": "electrons"}, "method": {"name": "Boltzmann equation at a constant relaxation time, on r²SCAN's bands with spin–orbit coupling", "program": "The DFT code and BoltzTraP2 26.3.1", "known_error": "In our only tests with gaps over 1 eV in r²SCAN, on three oxides and TiCoSb, whose gaps reach 2.2 eV, it fell short of all 14 measured coefficients, typically by a third."}, "notes": ["BoltzTraP2 interpolated the bands from 51 k-points that symmetry leaves distinct, and misses further points near the edges by about 2 meV.", "Each mass is that of one parabolic band with as many electrons and the same conductivity or Seebeck coefficient.", "The values without an axis are for grains of all orientations side by side.", "While one sign of carrier conducts, the coefficient depends on how the relaxation time changes with energy, and not on its length. The second set of values has scattering in proportion to the density of states, which in doped crystals missed measurements by more, nearly always falling short, and sometimes had the wrong sign.", "The highest power factor is sought among the dopings of 10¹⁷ to 10²¹ per cm³ that give the coefficient the carriers' own sign, and leave the Fermi level within 0.5 eV of the gap.", "Doping only moves the Fermi level in the static crystal's bands, which is crude at 10²¹ per cm³. Phonon drag and polarons are left out, and whether the crystal can be so doped or so heated isn't calculated.", "The remaining notes are on the crystal's structure and ground state.", "The gap in r²SCAN is typically 20 to 30% too narrow, by our tests."], "caution": "Some of these results are doubtful; see the notes after them.", "structure": {"cell": {"a": 8.617, "c": 5.009}, "sites": [["Ba", "3e", 0.4278, 0, 0], ["Ga", "2d", "1/3", "2/3", 0.5015], ["Ge", "1a", 0, 0, 0], ["Ge", "3f", 0.7559, 0, 0.5], ["O", "2d", "1/3", "2/3", 0.8537], ["O", "6g", 0.0975, 0.2042, 0.7706], ["O", "6g", 0.1649, 0.7177, 0.3532]], "relaxed_in": "r²SCAN", "starting_structure": "a calculated one from the Open Quantum Materials Database"}, "values": {"net_doping_per_cm3": [1e+18, 1e+19, 1e+20, 1e+21], "seebeck_coefficient_microvolt_per_K": {"300 K": [-368, -181, -53, null], "600 K": [-458, -264, -101, null], "900 K": [-512, -317, -140, null]}, "seebeck_coefficient_with_scattering_by_density_of_states_microvolt_per_K": {"300 K": [-318, -139, -31, null], "600 K": [-407, -216, -64, null], "900 K": [-460, -265, -95, null]}, "seebeck_coefficient_by_axis_microvolt_per_K": {"a": {"300 K": [-368, -181, -53, null], "600 K": [-458, -264, -101, null], "900 K": [-512, -316, -140, null]}, "c": {"300 K": [-368, -181, -54, null], "600 K": [-458, -264, -101, null], "900 K": [-513, -317, -140, null]}}, "conductivity_over_relaxation_time_1e18_per_ohm_m_s": {"300 K": [0.073, 0.73, 6.7, null], "600 K": [0.07, 0.7, 6.6, null], "900 K": [0.068, 0.67, 6.4, null]}, "conductivity_over_relaxation_time_by_axis_1e18_per_ohm_m_s": {"a": {"300 K": [0.071, 0.71, 6.5, null], "600 K": [0.068, 0.68, 6.4, null], "900 K": [0.066, 0.65, 6.2, null]}, "c": {"300 K": [0.077, 0.76, 7.1, null], "600 K": [0.074, 0.74, 7.0, null], "900 K": [0.072, 0.71, 6.8, null]}}, "fermi_level_above_the_conduction_band_bottom_eV": {"300 K": [-0.04, 0.03, 0.2, null], "600 K": [-0.15, -0.02, 0.18, null], "900 K": [-0.27, -0.08, 0.16, null]}, "conductivity_mass_in_electron_masses": {"300 K": [0.38, 0.39, 0.42, null], "600 K": [0.4, 0.4, 0.43, null], "900 K": [0.42, 0.42, 0.44, null]}, "seebeck_mass_in_electron_masses": {"300 K": [0.37, 0.38, 0.39, null], "600 K": [0.38, 0.38, 0.39, null], "900 K": [0.39, 0.39, 0.4, null]}, "highest_power_factor_over_relaxation_time_1e10_W_per_m_K2_s": {"300 K": 2.5, "600 K": 6.9, "900 K": 13}, "doping_at_that_power_factor_per_cm3": {"300 K": 2e+19, "600 K": 6e+19, "900 K": 1e+20}, "seebeck_coefficient_at_that_power_factor_microvolt_per_K": {"300 K": -130, "600 K": -135, "900 K": -135}, "gap_of_these_bands_eV": 3.17}, "ground_state": {"method": "r²SCAN", "program": "dft", "energy_above_hull_meV_per_atom": 14, "magnetic_order": "none"}, "notes_on_the_results": {"notes": ["The bands have a gap of 3.17 eV, against a gap of 3.18 eV without spin–orbit coupling.", "Within 0.3 eV of their bottom, the conduction bands have minima at Γ (one valley).", "A null Seebeck coefficient at one doping is where the Fermi level would lie over 0.5 eV beyond the gap, which wasn't calculated."]}, "run_times": {"this_property": ["r²SCAN+SOC single point with band energies, 3 runs (23 atoms, 36 k-points): from 21 s (bands at 27 k-points) to 32 s (bands at 48 k-points) on 16 vCPUs, summing to 82 s.", "BoltzTraP2, band interpolation and Boltzmann transport (23 atoms, 18 bands, 51 irreducible k-points): 5 s on 4 vCPUs (Intel Xeon).", "BoltzTraP2, band interpolation and search for valleys (23 atoms, 18 bands, 51 irreducible k-points): 2 s on 4 vCPUs (Intel Xeon).", "Together these used 22 vCPU-minutes."]}}